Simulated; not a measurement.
{"formula": "MgHg2Cd2Se5", "space_group": "I-4m2", "property": "lattice thermal conductivity", "of": {"temperature_K": 600}, "method": {"name": "the phonons' Boltzmann equation with three-phonon, four-phonon and isotope scattering, and wave-like tunnelling between branches, on forces from r²SCAN+rVV10", "program": "The DFT code, phono3py 4.13 and FourPhonon 1.3, with our own scripts for the force constants", "known_error": "In our tests near 300 K, some in PBEsol, crystals that were too anharmonic for this method or had imaginary modes came out at 0.3 to 4 times the measured value."}, "notes": ["Mg and Hg are ordered here on sites with like surroundings, over which a real sample may mix them at random. The conductivity is the ordered model's. Scattering by disorder is left out, so the disordered alloy's may be several times lower, above all where it mixes unlike masses.", "Wavevectors q are in the reciprocal axes of the conventional cell.", "The values leave out spin–orbit coupling.", "The remaining notes are on the crystal's structure and ground state.", "Without spin–orbit coupling, a narrow gap in r²SCAN+rVV10 of a compound of Sb, Te, Hg or Tl can be too wide as well as too narrow."], "caution": "Some of these results are doubtful; see the notes after them.", "structure": {"cell": {"a": 4.307, "c": 30.334}, "sites": [["Mg", "2a", 0, 0, 0], ["Hg", "4e", 0, 0, 0.1987], ["Cd", "4e", 0, 0, 0.403], ["Se", "2c", 0, 0.5, 0.25], ["Se", "4f", 0, 0.5, 0.0463], ["Se", "4f", 0, 0.5, 0.6473]], "relaxed_in": "r²SCAN+rVV10", "starting_structure": "a calculated one, made by putting other elements into a structure from the Materials Project or the Crystallography Open Database and relaxing it with the learned potential PET-OMat"}, "values": {"conductivity_W_per_m_K": null}, "ground_state": {"method": "r²SCAN+rVV10", "program": "dft", "energy_above_hull_meV_per_atom": 19, "magnetic_order": "none"}, "notes_on_the_results": {"notes": ["The conductivity isn't settled, since in displacements as large as thermal motion's at 600 K the cubic forces are 37.0% of the harmonic ones, and we trust force constants of the lattice at rest only up to 30%. The fitted force constants give no imaginary phonon.", "Its phonons' widths are on average 27.2% of their frequencies, counting none as over 100%, where we trust this perturbation theory only up to 8%. Without four-phonon scattering, whose calculated rates are unsure once they are so high, the mean width would be 8.0%. The solution itself came to 0.37 W/(m K), as a mean over directions. That and the figures below may be far off, and count as no values. In our tests, crystals that were too anharmonic mostly came out at 0.4 to 0.9 times their measured conductivities, but CuI at 4 times. The force constants were fitted to the forces in 128 randomly displaced supercells, with Born charges found by perturbation theory with r²SCAN.", "By direction, the solution came to 0.43 W/(m K) in the plane of a and b, and 0.26 along c.", "The heat capacity is 1.46 MJ/(m³ K). In displacements as large as classical thermal motion's, the cubic forces are 37% of the harmonic ones. The strongest bonds set that figure, which says little of a loosely held atom. Over all the modes, most of which carry little heat, the phonons' widths are on average 27.2% of their frequencies, and would be 8.0% without four-phonon scattering. Four-phonon collisions make 46% of the scattering of those that carry the heat.", "Half of the heat is carried by phonons below 64 cm⁻¹, and nine tenths below 123, in a spectrum that reaches 313 and whose widest gap runs from 195 to 259. Half is carried by free paths of over 1.4 nm, in modes that hold 5.0% of the heat capacity. Half is carried by phonons that are faster than 1.3 km/s, and half by those that live longer than 1.3 ps. These medians follow whichever modes still carry the heat, so more scattering can raise them.", "By frequency, 46% of the heat is carried below 60 cm⁻¹, and from there, in steps of 20 cm⁻¹, the shares are 26, 11, 6, 4 and 3%, with 5% above 160. By branch, counted from the lowest at each wavevector, the first 6 carry 3, 3, 1, 1, 2 and 7%, and the other 24 together 83%.", "These are the 8 modes with the largest shares of the heat on this mesh of 1,014 wavevectors, each with its number of equivalent wavevectors, its frequency, speed and lifetime, and their joint share: branch 9 at q = (2/13, 1/13, 2/3), ×16, 51 cm⁻¹, 2.5 km/s, 2.1 ps, 2.0%; branch 9 at q = (2/13, 1/13, 1/3), ×16, 47 cm⁻¹, 2.7 km/s, 1.4 ps, 1.6%; branch 9 at q = (2/13, 0, 2/3), ×8, 51 cm⁻¹, 2.7 km/s, 2.3 ps, 1.4%; branch 10 at q = (6/13, 2/13, 2/3), ×16, 74 cm⁻¹, 1.9 km/s, 2.0 ps, 1.0%; branch 10 at q = (6/13, 2/13, 1/3), ×16, 74 cm⁻¹, 1.8 km/s, 2.0 ps, 1.0%; branch 9 at q = (2/13, 0, 1/3), ×8, 46 cm⁻¹, 2.9 km/s, 1.3 ps, 0.9%; branch 10 at q = (5/13, 2/13, 2/3), ×16, 76 cm⁻¹, 1.8 km/s, 1.9 ps, 0.9%; branch 10 at q = (1/13, 0, 2/3), ×8, 51 cm⁻¹, 2.3 km/s, 2.2 ps, 0.9%. The modes nearest Γ also stand for the longer waves that the mesh misses, so their shares, and those of the lowest frequencies, depend on the mesh. The four-phonon rates are sampled at random, so the lifetime and share of a mode that is scattered mostly that way can be far off.", "It would be 92% higher without four-phonon scattering, 1% higher with one isotope of each element, and the same by relaxation times, which treat every collision as resisting the flow. Tunnelling between modes gives 55% of it, or 0.20 W/(m K), which is left out of the shares of the heat above. In grains of 100 nm, whose walls scatter every phonon, it is 0.37 W/(m K), or 100% as much. Of the heat in those grains, tunnelling aside, half is carried below 64 cm⁻¹ and nine tenths below 124, and the lowest three branches carry 7%. With the bulk crystal's tunnelling, the conductivity within such a grain is 0.43 W/(m K) along a, 0.43 along b and 0.25 along c. Tunnelling isn't calculated again for the mean values without four-phonon scattering, with one isotope of each element and in grains, but is held at 0.20 W/(m K).", "By the fitted force constants, the lowest optical mode at Γ is 12 cm⁻¹, moving the atoms mostly perpendicular to c, with 83% of its kinetic energy on Hg and 15% on Se; and the lowest mode of the waves that double the cell, at q = (1/2, 1/2, 0), is 10 cm⁻¹, moving the atoms mostly along c, with 86% of its kinetic energy on Hg and 14% on Se. Under 40 cm⁻¹ the fit can be off by tens of cm⁻¹, and can hide a weak instability.", "At 600 K its phonons are strongly damped. Heat then also shifts their frequencies, which is left out, and can change the value by a third or more.", "Its harmonic spectrum, by frozen waves, leaves it unsettled whether any mode is imaginary."]}, "run_times": {"this_property": ["Drawing of randomly displaced supercells: 2 s on 4 vCPUs (AMD EPYC).", "r²SCAN+rVV10 single point, 132 runs: from 8 s (40 atoms, 4 k-points) to 46 s (50 atoms, 18 k-points) on 16 vCPUs (AMD EPYC), summing to 40 min.", "r²SCAN DFPT permittivity and Born charges with their ground state (10 atoms, 144 k-points, further k-points of its own for the field's response): 67 s on 16 vCPUs (AMD EPYC).", "phono3py and FourPhonon, phonon Boltzmann transport with three-phonon scattering and randomly sampled four-phonon processes, after a fit of force constants to given forces (10 atoms, 1,014 three-phonon q-points): 3.5 min on 16 vCPUs (AMD EPYC).", "Together these used 12 vCPU-hours."]}}